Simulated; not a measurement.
{"formula": "Y2Ru5GeB2", "space_group": "P4/mbm", "property": "plasma frequency and Fermi velocity", "method": {"name": "r²SCAN", "program": "The DFT code and BoltzTraP2 26.3.1", "known_error": "In our tests on 28 metals, its plasma frequencies missed the measured ones by 13% in the median and were mostly too high, most of all in the magnets Fe and FeSn, at 1.7 and 2.6 times the measured."}, "notes": ["BoltzTraP2 interpolated the bands from 3480 irreducible k-points. The sums over the Fermi surface are at 300 K, without spin–orbit coupling. The plasma frequency is Drude's, unscreened. All electrons are taken to have one mean free path λ, which isn't calculated. Correlations that make electrons heavier are left out."], "structure": {"cell": {"a": 9.51, "c": 3.083}, "sites": [["Y", "4g", 0.1758, 0.6758, 0], ["Ru", "2c", 0, 0.5, 0.5], ["Ru", "8j", 0.0687, 0.2156, 0.5], ["Ge", "2a", 0, 0, 0], ["B", "4g", 0.3776, 0.8776, 0]], "relaxed_in": "r²SCAN", "starting_structure": "a calculated one from the Alexandria database"}, "values": {"plasma_frequency_eV": 3.62, "rms_fermi_velocity_1e5_m_per_s": 3.12, "resistivity_times_mean_free_path_1e-16_ohm_m2": 13.9, "lowest_plasma_frequency_eV": 2.84, "highest_plasma_frequency_eV": 4.81, "resistivity_times_mean_free_path_along_best_axis_1e-16_ohm_m2": 9.58, "resistivity_times_mean_free_path_along_worst_axis_1e-16_ohm_m2": 18.1}, "ground_state": {"method": "r²SCAN", "program": "dft", "energy_above_hull_meV_per_atom": 42, "magnetic_order": "none"}, "notes_on_the_results": {"notes": ["The plasma frequency is 2.84 eV in the ab plane and 4.81 along c, with a root mean square of 3.62. On their own k-mesh, these sums have 0.72 states per eV and atom at the Fermi level.", "The resistivity times λ is 18.1 × 10⁻¹⁶ Ω m² in the ab plane and 9.58 along c, with a harmonic mean of 13.9."]}, "run_times": {"this_property": ["r²SCAN single point with band energies, 16 runs (20 atoms, 144 k-points): from 13 s (bands at 42 k-points) to 88 s (bands at 696 k-points) on 16 vCPUs, summing to 10 min.", "BoltzTraP2, band interpolation and Boltzmann transport, 5 runs (20 atoms, 13 bands): from 3 s (42 irreducible k-points) to 17 s (1,316 irreducible k-points) on 4 vCPUs (AMD EPYC), summing to 36 s.", "BoltzTraP2, band interpolation and Boltzmann transport (20 atoms, 13 bands, 3,480 irreducible k-points): 64 s on 32 vCPUs (Intel Xeon).", "Together these used 3.3 vCPU-hours."]}}